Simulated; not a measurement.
{"formula": "Tl4PoO", "space_group": "P2_1/m", "property": "relaxed structure and formation energy", "method": {"name": "r²SCAN+rVV10", "program": "our DFT code", "known_error": "On layered crystals in our tests, it missed measured formation enthalpies by 0.08 eV per atom and volumes by 1.9% on average."}, "notes": ["A learned potential took the relaxation's first steps, and DFT finished it. No distortion of lower symmetry was looked for, except any that an order of spins or orbitals brings, so the crystal may be unstable against one.", "The hull is built from a list of measured and predicted phases of these elements, in the same method. Most of those were relaxed by a learned potential and then loosely by DFT, which in a few left the potential's cell as it was.", "Without spin–orbit coupling, which lowers free atoms of Tl, Pb, Bi and Po, the cohesive energy is too high.", "The density takes Po's mass number as 209.", "A label such as Tl1 counts that element's sites, in the structure's order.", "Our list of phases has no other structure of this formula, so none was compared.", "Nearly all the compounds of Po from which the hull is built are copies of like elements' compounds, so a missing competing phase is likelier than usual.", "Polonium has no stable isotope, so this crystal is radioactive."], "caution": "Some of these results are doubtful; see the notes after them.", "structure": {"cell": {"a": 6.812, "b": 7.173, "c": 7.647, "beta": 98.82}, "sites": [["Tl", "2e", 0.1099, 0.25, 0.1784], ["Tl", "2e", 0.5581, 0.25, 0.9567], ["Tl", "4f", 0.2978, 0.0024, 0.6078], ["Po", "2e", 0.9261, 0.25, 0.739], ["O", "2e", 0.7758, 0.25, 0.2158]], "relaxed_in": "r²SCAN+rVV10", "before_relaxation": {"source": "a guess, made by putting other elements into another crystal's structure, with its cell estimated from like compounds, by learned potentials and a fit to DFT's volumes", "space_group": "P2_1/m", "cell": {"a": 7.474, "b": 7.256, "c": 7.504, "beta": 94.73}, "sites": [["Tl", "2e", 0.0869, 0.25, 0.1714], ["Tl", "2e", 0.5874, 0.25, 0.9535], ["Tl", "4f", 0.2878, 0.0023, 0.6033], ["Po", "2e", 0.9338, 0.25, 0.7269], ["O", "2e", 0.775, 0.25, 0.2103]]}}, "values": {"formation_energy_eV_per_atom": -0.414, "energy_above_hull_meV_per_atom": 42, "cohesive_energy_eV_per_atom": 2.87, "band_gap_eV": 0.0, "states_at_fermi_level_per_eV_per_atom": 0.019, "unenhanced_sommerfeld_coefficient_mJ_per_K2_per_mol_of_atoms": 0.04, "density_g_per_cm3": 9.38, "volume_Å3_per_atom": 30.77, "magnetic_order": "none", "formation_energy_with_spin_orbit_eV_per_atom": -0.341, "band_gap_with_spin_orbit_eV": 0.0, "states_at_fermi_level_with_spin_orbit_per_eV_per_atom": null, "dimensions_of_bonding": 2, "is_polar": false, "nearest_neighbours_Å": {"Tl–O": 2.29, "Tl–Po": 3.22}, "neighbours": {"Tl1": "1 O at 2.34 Å and 3 Po (1 at 3.40 and 2 at 3.66 Å)", "Tl2": "1 O at 2.29 Å and 1 Po at 3.22 Å (O–Tl–Po 90°)", "Tl3": "1 O at 2.36 Å and 2 Po at 3.37 and 3.38 Å", "Po": "8 Tl at 3.22 to 3.66 Å", "O": "4 Tl (1 at 2.29, 1 at 2.34 and 2 at 2.36 Å) [OTl₄ tetrahedron, angles 100 to 114°]"}, "shortest_distances_of_other_pairs_Å": {"Tl–Tl": 3.42}, "lowest_mixture_of_other_formulas": [{"formula": "Tl2O", "space_group": "R-3m", "share_of_atoms": 0.5, "formation_energy_eV_per_atom": -0.68, "structure_is_from": "the Materials Project"}, {"formula": "Tl2Po", "space_group": "P31m", "share_of_atoms": 0.5, "formation_energy_eV_per_atom": -0.234, "structure_is_by_analogy": true}], "energy_above_that_mixture_meV_per_atom": 42}, "notes_on_the_results": {"notes": ["The values with spin–orbit coupling rest on a further run, with no atom moved. All the others leave it out. In our tests on six compounds, our DFT code and VASP differed by 0.01 eV per atom on average in the coupling's effect on the formation energy. The states vary steeply with energy near the Fermi level, so their average can be far from the density at that level itself.", "The states at the Fermi level are averaged over about 0.1 eV. The mesh of k-points doesn't resolve so few, so they and the Sommerfeld coefficient are only rough.", "The strongest bonds, judged by their lengths, form layers, and the shortest contact between those is Tl–Tl at 3.42 Å.", "The formation energy is relative to hcp Tl, simple cubic Po and O₂ molecules.", "No moments survive from a start with parallel spins.", "Any gap is under 0.05 eV, as the valence and conduction bands touch or nearly do.", "With spin–orbit coupling it has no gap, as the valence and conduction bands overlap by at least 0.07 eV. Without it there is none, as they touch.", "Its bands, in r²SCAN+rVV10, touch or overlap only slightly, and that functional can close a real gap."]}, "run_times": {"relaxation_and_ground_state": ["The learned potential PET-MAD, first guess at the structure, which DFT may not use (12 atoms): 10 s on 4 vCPUs (Intel Xeon).", "Our DFT code, r²SCAN+rVV10 single point, 3 runs (12 atoms): from 21 s (36 k-points, light settings) to 81 s (24 k-points, spin-polarised) on 4 vCPUs (Intel Xeon), summing to 2.4 min.", "Our DFT code, r²SCAN+rVV10 relaxation, 4 runs (12 atoms): from 33 s (120 k-points, 2 steps) to 5.3 min (48 k-points, 28 steps) on 16 vCPUs, summing to 9.2 min.", "Our DFT code, r²SCAN+rVV10 single point with band energies, 2 runs (12 atoms, 120 k-points): 23 s (bands at 16 k-points) and 54 s (bands at 208 k-points) on 16 vCPUs (Intel Xeon).", "Our DFT code, r²SCAN+rVV10 single point with density of states (12 atoms, 54 k-points, 432-point k-mesh for the density of states): 24 s on 16 vCPUs (AMD EPYC).", "Our DFT code, r²SCAN+rVV10+SOC single point with density of states (12 atoms, 54 k-points, 432-point k-mesh for the density of states): 8.5 min on 16 vCPUs (Intel Xeon).", "Our DFT code, r²SCAN+rVV10+SOC single point with band energies (12 atoms, 54 k-points, bands at 14 k-points): 2.0 min on 16 vCPUs (Intel Xeon).", "Together these used 5.9 vCPU-hours."]}}